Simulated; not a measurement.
{"formula": "CsPu(SO4)2", "space_group": "P-1", "property": "relaxed structure and formation energy", "method": {"name": "r²SCAN", "program": "dft", "known_error": "On compounds of Pa to Cm in our tests, with or without rVV10, it missed over 50 measured formation enthalpies by 0.07 to 0.08 eV per atom and 147 volumes by 2.2% on average."}, "notes": ["A learned potential took the relaxation's first steps, and DFT finished it. No distortion of lower symmetry was looked for, except any that an order of spins or orbitals brings, so the crystal may be unstable against one.", "The values with spin–orbit coupling rest on a further run, with no atom moved and the spins started along c. All the others leave it out. With Pa to Cm we haven't tested the coupling's effect on the formation energy against measurement, and it can differ much between functionals and between programs.", "The hull is built from a list of measured and predicted phases of these elements, in the same method. Most of those were relaxed by a learned potential and then loosely by DFT, which in a few left the potential's cell as it was.", "In our tests the cohesive energies of Th to Cm missed by up to 1 eV per atom.", "The density takes Pu's mass number as 244.", "A label such as O1 counts that element's sites, in the structure's order.", "A partly filled 5f shell has several states in r²SCAN, and a calculation can end in one that is up to 0.1 eV per atom above the lowest, with another gap and another ranking of the magnetic orders. An order of the 5f electrons can distort a crystal far more here than it really does: in our tests it strained a cubic one by 3.5%.", "The moments on plutonium are the spins alone, without the orbital moment, which opposes the spin and is usually as large or larger. The real moments on plutonium, and their order, may be quite different, or they may vanish. With five 5f electrons plutonium's real moment is about 1 μB at most, and with six it is zero, so a larger spin here doesn't mean a larger real moment.", "Plutonium has no stable isotope, so this crystal is radioactive.", "With spin–orbit coupling a gap in r²SCAN is usually too narrow, so it needn't be nearer the real one than the gap without.", "r²SCAN can choose the wrong magnetic order, or give one to a crystal that really has none."], "caution": "Some of these results are doubtful; see the notes after them.", "structure": {"cell": {"a": 5.136, "b": 5.22, "c": 9.253, "alpha": 106.11, "beta": 90.17, "gamma": 118.14}, "sites": [["Cs", "1a", 0, 0, 0], ["Pu", "1f", 0.5, 0, 0.5], ["S", "2i", 0.2537, 0.4911, 0.7221], ["O", "2i", 0.0325, 0.8005, 0.3444], ["O", "2i", 0.2471, 0.7317, 0.6672], ["O", "2i", 0.2966, 0.5848, 0.8871], ["O", "2i", 0.4972, 0.5574, 0.3372]], "relaxed_in": "r²SCAN", "before_relaxation": {"source": "a calculated one from the Alexandria database", "space_group": "R-3", "cell": {"a": 5.361, "c": 26.695}, "sites": [["Cs", "3a", 0, 0, 0], ["Pu", "3b", 0, 0, 0.5], ["S", "6c", 0, 0, 0.2395], ["O", "6c", 0, 0, 0.2942], ["O", "18f", 0.0331, 0.2773, 0.2196]]}}, "values": {"formation_energy_eV_per_atom": -2.157, "energy_above_hull_meV_per_atom": 0, "cohesive_energy_eV_per_atom": 4.87, "band_gap_eV": 1.2, "gap_is_direct": true, "least_direct_gap_eV": 1.2, "density_g_per_cm3": 4.55, "volume_Å3_per_atom": 17.29, "magnetic_order": "ferromagnetic", "kind_of_order_is_decided_in_this_method": false, "net_moment_μB_per_formula_unit": 5.0, "formation_energy_with_spin_orbit_eV_per_atom": -2.146, "band_gap_with_spin_orbit_eV": 1.04, "dimensions_of_bonding": 3, "is_polar": false, "nearest_neighbours_Å": {"S–O": 1.45, "Pu–O": 2.35, "Cs–O": 3.16}, "neighbours": {"Cs": "12 O at 3.16 to 3.64 Å [4 more O at 4.34 to 4.43 Å]", "Pu": "6 O (2 at 2.35, 2 at 2.38 and 2 at 2.39 Å) [PuO₆ octahedron, angles 84 to 96°]", "S": "4 O (1 at 1.45 and 3 at 1.49 Å)", "O1, O2 and O4": "1 S at 1.49 Å, 1 Pu at 2.35 to 2.39 Å and 1 Cs at 3.52 to 3.64 Å", "O3": "1 S at 1.45 Å and 3 Cs (1 at 3.16, 1 at 3.18 and 1 at 3.19 Å)"}, "shortest_distances_of_other_pairs_Å": {"Cs–S": 3.86}, "lowest_mixture_of_other_formulas": [{"formula": "Pu2(SO4)3", "space_group": "C2/c", "share_of_atoms": 0.708, "formation_energy_eV_per_atom": -2.158, "structure_is_by_analogy": true}, {"formula": "Cs2SO4", "space_group": "Pnma", "share_of_atoms": 0.292, "formation_energy_eV_per_atom": -2.043, "structure_is_from": "the Materials Project"}], "energy_above_that_mixture_meV_per_atom": -32}, "notes_on_the_results": {"notes": ["The crystal's relaxation began in space group R-3 with 12 atoms in the primitive cell, and didn't keep that symmetry.", "Through its 6 O, Pu shares corners with 6 S. Through its 4 O, S shares corners with 3 Pu. That count leaves out Cs.", "The formation energy is relative to bcc Cs, distorted δ-Pu (not its usual form, antiferromagnetic in r²SCAN, unlike the real metal), orthorhombic S₈ and O₂ molecules.", "Another structure of this formula, one from Alexandria in space group R-3, is level with the crystal, and has nearly the same volume.", "The magnetic order is undecided, since the lowest states are too close to rank with confidence.", "The starting structure's symmetry leaves electrons in a partly filled degenerate level, so strains that split it were tried too, and led to this state.", "Spin–orbit coupling, which the search of orders leaves out, splits an f shell's levels by itself, so the real crystal may gain nothing by distorting.", "The band gap is direct, at the zone-boundary point k = (0, 0.5, −0.5). Both edges of the gap belong to the majority spin. The valence bands are as high at Γ, to within 0.01 eV. r²SCAN puts the filled 5f levels of plutonium too high and the empty ones too low, so the real gap may be much wider than r²SCAN's, as it was by 1.5 to 2 eV in our tests of three dioxides. Here k is in the reciprocal axes of the conventional cell."]}, "run_times": {"relaxation_and_ground_state": ["The learned potential PET-OMat, first guess at the structure, which DFT may not use (12 atoms): 12 s on 4 vCPUs (AMD EPYC).", "r²SCAN single point, 5 runs (12 atoms, spin-polarised): from 25 s (64 k-points, light settings) to 73 s (60 k-points, light settings) on 4 vCPUs, summing to 3.4 min.", "r²SCAN single point, 17 runs (spin-polarised): from 11 s (12 atoms, 72 k-points, light settings) to 1.7 min (24 atoms, 128 k-points) on 16 vCPUs, summing to 9.9 min.", "r²SCAN relaxation, 4 runs (spin-polarised): from 45 s (12 atoms, 196 k-points, 2 steps) to 5.2 min (24 atoms, 24 k-points, 16 steps) on 16 vCPUs, summing to 12 min.", "r²SCAN single point with band energies, 2 runs (12 atoms, 196 k-points, spin-polarised): 41 s (bands at 21 k-points) and 71 s (bands at 134 k-points) on 16 vCPUs (AMD EPYC).", "r²SCAN single point with band energies (12 atoms, 32 k-points, bands at 16 k-points, spin-polarised): 78 s on 4 vCPUs (Intel Xeon).", "r²SCAN+SOC single point with band energies, 2 runs (12 atoms, 32 k-points): 49 s (bands at 16 k-points) and 3.8 min (with a search for the band edges over many further k-points) on 16 vCPUs (AMD EPYC).", "Together these used 7.9 vCPU-hours."]}}